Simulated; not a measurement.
{"formula": "AgSbSe2F6", "space_group": "C2/c", "property": "refractive index and optical absorption", "method": {"name": "r²SCAN by independent particles, moved to HSE06's gap, without excitons, local fields, phonons or spin–orbit coupling", "program": "dft", "known_error": "In our tests on 54 crystals with direct gaps over 1.2 eV, it missed the refractive index measured below the gap by 3% on average, while Abbe numbers were about a quarter too high, and absorption near the edge was often only half the measured."}, "notes": ["If p, d or f levels of Sb form a band edge, spin–orbit coupling mixes them, which can brighten a weak or forbidden transition, though not one that parity forbids, and can shrink the spread between polarisations.", "The onsets share the error of HSE06's gap. In our tests on 80 compounds of Cu or Ag, HSE06 missed the measured gap by 0.35 eV on average, and was usually too narrow.", "The remaining notes are on the crystal's structure and ground state.", "r²SCAN puts Cu's and Ag's filled d levels too high, so such a compound's gap is typically 1 to 2 eV too narrow, and can close."], "values": {"refractive_index_at_long_wavelengths": 1.83, "electronic_permittivity": 3.35, "refractive_index_at_589_nm": 1.9, "refractive_index_at_589_nm_by_polarisation": {"at 8° from c": 1.84, "nearly perpendicular to the bc plane": 1.92, "along b": 1.93}, "birefringence_at_long_wavelengths": 0.083, "birefringence_at_589_nm": 0.091, "abbe_number": 15, "onset_of_direct_absorption_at_1_per_μm_eV": 2.88, "onset_above_band_gap_eV": 0.1, "onset_of_direct_absorption_at_10_per_μm_eV": 3.88, "direct_absorption_at_589_nm_per_μm": 0, "efficiency_of_an_ideal_solar_cell_0.5_μm_thick_by_direct_absorption_percent": 5.1}, "structure": {"cell": {"a": 21.846, "b": 10.665, "c": 10.721, "beta": 118.8}, "sites": [["Ag", "4e", 0, 0.026, 0.25], ["Ag", "8f", 0.1686, 0.4756, 0.6555], ["Sb", "4c", 0.25, 0.25, 0], ["Sb", "4d", 0.25, 0.25, 0.5], ["Sb", "4e", 0, 0.4749, 0.25], ["Se", "8f", 0.0461, 0.1727, 0.6067], ["Se", "8f", 0.0673, 0.1616, 0.0873], ["Se", "8f", 0.1045, 0.0285, 0.5332], ["F", "4e", 0, 0.2974, 0.25], ["F", "4e", 0, 0.6524, 0.25], ["F", "8f", 0.0519, 0.4764, 0.4518], ["F", "8f", 0.0846, 0.474, 0.2407], ["F", "8f", 0.1653, 0.2874, 0.5024], ["F", "8f", 0.1694, 0.1514, 0.8953], ["F", "8f", 0.1931, 0.3803, 0.0102], ["F", "8f", 0.2056, 0.1182, 0.3692], ["F", "8f", 0.2251, 0.3644, 0.3469], ["F", "8f", 0.2397, 0.3202, 0.8277]], "relaxed_in": "r²SCAN", "starting_structure": "a measured one from the Crystallography Open Database"}, "ground_state": {"method": "r²SCAN", "program": "dft", "energy_above_hull_meV_per_atom": 0, "magnetic_order": "none"}, "notes_on_the_results": {"notes": ["Every transition is moved up by 0.78 eV, which makes the least direct gap 2.78 eV, as in HSE06. That is also its band gap.", "The transition across r²SCAN's least direct gap, at Γ, is forbidden or nearly so: its Kane energy 2|p|²/m is under 0.01 eV. The first transition at that point whose mean Kane energy is 1 eV or more lies 2.31 eV higher.", "Some polarisation reaches 1 per μm at 2.84 eV, and at 3.39 eV all of them do, a spread of 0.55 eV. The first polarisation lies at 12° from c and the last along b, 90° apart. In between, the strongest absorption falls back to 1.6 per μm, at 3.35 eV.", "Up to 10 eV, the mean ε₂, smoothed by 0.1 eV, has peaks of 1.5 at 4.2 eV, 2.8 at 5.2 eV, 3.9 at 6.3 eV and 3.7 at 8.1 eV.", "Sunlight (AM1.5G) offers 3.3 mA/cm² above the band gap of 2.78 eV, of which a film 500 nm thick on a mirror, with no reflection at its front, absorbs 2.2. With only the radiative loss of a perfect absorber with that gap, a film's efficiency would be 5.1%."]}, "run_times": {"this_property": ["HSE06 single point with band energies (60 atoms, 6 k-points, bands at 5 k-points): 70 s on 32 vCPUs (AMD EPYC).", "r²SCAN single point with independent-particle optics (60 atoms, 16 k-points, 538 bands, k·p interpolation between the k-points): 1.7 min on 16 vCPUs (AMD EPYC).", "r²SCAN single point with independent-particle optics (60 atoms, 16 k-points, 1 k-point for the optics, 92 empty bands): 51 s on 16 vCPUs (AMD EPYC).", "Together these used 78 vCPU-minutes."]}}